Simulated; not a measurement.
{"formula": "Ag2ZnScF7", "space_group": "Imm2", "property": "Seebeck coefficient against doping and temperature", "of": {"carriers": "holes"}, "method": {"name": "Boltzmann equation at a constant relaxation time, on r²SCAN's bands with spin–orbit coupling", "program": "The DFT code and BoltzTraP2 26.3.1", "known_error": "In our only tests with gaps over 1 eV in r²SCAN, on three oxides and TiCoSb, whose gaps reach 2.2 eV, it fell short of all 14 measured coefficients, typically by a third."}, "notes": ["BoltzTraP2 interpolated the bands from 79 k-points that symmetry leaves distinct, and misses further points near the edges by about 1 meV.", "Each mass is that of one parabolic band with as many holes and the same conductivity or Seebeck coefficient.", "The values without an axis are for grains of all orientations side by side.", "While one sign of carrier conducts, the coefficient depends on how the relaxation time changes with energy, and not on its length. The second set of values has scattering in proportion to the density of states, which in doped crystals missed measurements by more, nearly always falling short, and sometimes had the wrong sign.", "Doping only moves the Fermi level in the static crystal's bands, which is crude at 10²¹ per cm³. Phonon drag and polarons are left out, and whether the crystal can be so doped or so heated isn't calculated.", "The remaining notes are on the crystal's structure and ground state.", "r²SCAN puts Cu's and Ag's filled d levels too high, so such a compound's gap is typically 1 to 2 eV too narrow, and can close."], "caution": "Some of these results are doubtful; see the notes after them.", "structure": {"cell": {"a": 7.445, "b": 10.61, "c": 7.785}, "sites": [["Ag", "4c", 0.2431, 0, 0], ["Ag", "4d", 0, 0.2635, 0.2146], ["Zn", "4c", 0.2477, 0, 0.4661], ["Sc", "4d", 0, 0.2485, 0.7186], ["F", "2a", 0, 0, 0.3762], ["F", "2b", 0, 0.5, 0.0489], ["F", "4d", 0, 0.1552, 0.948], ["F", "4d", 0, 0.3474, 0.4932], ["F", "8e", 0.1979, 0.133, 0.6458], ["F", "8e", 0.1999, 0.3663, 0.7857]], "relaxed_in": "r²SCAN", "starting_structure": "a calculated one from the Materials Cloud three-dimensional crystals database, as copied in the data set Massive Atomic Diversity"}, "values": {"net_doping_per_cm3": [1e+18, 1e+19, 1e+20, 1e+21], "seebeck_coefficient_microvolt_per_K": {"300 K": [787, 588, 390, 192], "600 K": [814, 615, 416, 214], "900 K": [823, 625, 426, 223]}, "seebeck_coefficient_with_scattering_by_density_of_states_microvolt_per_K": {"300 K": [748, 549, 352, 165], "600 K": [813, 614, 416, 218], "900 K": [831, 632, 434, 233]}, "seebeck_coefficient_by_axis_microvolt_per_K": {"a": {"300 K": [804, 606, 408, 212], "600 K": [826, 628, 429, 226], "900 K": [835, 637, 438, 235]}, "b": {"300 K": [769, 570, 373, 181], "600 K": [816, 617, 418, 218], "900 K": [827, 628, 430, 228]}, "c": {"300 K": [779, 580, 382, 180], "600 K": [801, 603, 404, 200], "900 K": [810, 611, 412, 208]}}, "conductivity_over_relaxation_time_1e18_per_ohm_m_s": {"300 K": [0.0013, 0.013, 0.13, 1.1], "600 K": [0.00073, 0.0073, 0.072, 0.67], "900 K": [0.00051, 0.0051, 0.051, 0.47]}, "conductivity_over_relaxation_time_by_axis_1e18_per_ohm_m_s": {"a": {"300 K": [0.0014, 0.014, 0.14, 1.3], "600 K": [0.00091, 0.0091, 0.09, 0.86], "900 K": [0.00067, 0.0067, 0.067, 0.63]}, "b": {"300 K": [0.0006, 0.006, 0.059, 0.49], "600 K": [0.00032, 0.0032, 0.032, 0.3], "900 K": [0.00023, 0.0023, 0.023, 0.21]}, "c": {"300 K": [0.0018, 0.018, 0.18, 1.6], "600 K": [0.00096, 0.0096, 0.095, 0.86], "900 K": [0.00063, 0.0063, 0.062, 0.57]}}, "fermi_level_below_the_valence_band_top_eV": {"300 K": [-0.19, -0.13, -0.07, -0.01], "600 K": [-0.43, -0.31, -0.19, -0.06], "900 K": [-0.67, -0.49, -0.31, -0.13]}, "conductivity_mass_in_electron_masses": {"300 K": [22, 22, 22, 25], "600 K": [39, 39, 39, 42], "900 K": [55, 55, 56, 60]}, "seebeck_mass_in_electron_masses": {"300 K": [9.7, 9.7, 9.6, 9.0], "600 K": [6.0, 6.0, 5.9, 5.4], "900 K": [4.3, 4.3, 4.3, 3.9]}, "highest_power_factor_over_relaxation_time_1e10_W_per_m_K2_s": {"300 K": 4.2, "600 K": 3.1, "900 K": 2.4}, "doping_at_that_power_factor_per_cm3": {"300 K": 1e+21, "600 K": 1e+21, "900 K": 1e+21}, "seebeck_coefficient_at_that_power_factor_microvolt_per_K": {"300 K": 196, "600 K": 214, "900 K": 223}, "gap_of_these_bands_eV": 2.32}, "ground_state": {"method": "r²SCAN", "program": "dft", "energy_above_hull_meV_per_atom": 12, "magnetic_order": "none"}, "notes_on_the_results": {"notes": ["The holes are so heavy that they may hop rather than move in bands, which the calculation assumes.", "The bands have a gap of 2.32 eV, against a gap of 2.38 eV without spin–orbit coupling.", "Within 0.3 eV of their top, the valence bands have maxima at the zone-boundary point k = (0.5, 0, 0.5) (2 valleys) and at the zone-boundary point k = (0.5, 0.5, 0.5) (2 valleys, 0.04 eV lower). Here k is in the reciprocal axes of the conventional cell. Valleys with a barrier of under 15 meV between them count as one.", "The highest power factor is sought among the dopings of 10¹⁷ to 10²¹ per cm³ that give the coefficient the carriers' own sign, and leave the Fermi level within 0.5 eV of the gap. At 600 and 900 K it is still rising at one of those limits."]}, "run_times": {"this_property": ["r²SCAN+SOC single point with band energies, 3 runs (22 atoms, 3×3×3 k-mesh): from 27 s (bands at 21 k-points) to 68 s (bands at 71 k-points) on 16 vCPUs (AMD EPYC), summing to 2.1 min.", "BoltzTraP2, band interpolation and Boltzmann transport (22 atoms, 36 bands, 79 irreducible k-points): 10 s on 4 vCPUs (AMD EPYC).", "BoltzTraP2, band interpolation and search for valleys (22 atoms, 36 bands, 79 irreducible k-points): 3 s on 4 vCPUs (AMD EPYC).", "Together these used 35 vCPU-minutes."]}}